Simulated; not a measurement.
{"formula": "C5H4Br2S4", "space_group": "P2_1/c", "property": "band gap", "method": {"name": "HSE06, without phonons or spin–orbit coupling, but for the values that name the coupling", "program": "dft", "known_error": ""}, "notes": ["HSE06's band edges were sought on its k-mesh, at points where the ground state's bands lie at or near their edges, and where its own levels pointed to a narrower gap. So a place that symmetry doesn't fix is usually taken from those bands, and is only rough.", "Coordinates of k are in the reciprocal axes of the conventional cell."], "values": {"band_gap_eV": 3.06, "gap_type": "indirect", "valence_top_at": "zone-boundary point k = (0.5, 0, 0)", "conduction_bottom_at": "near k = (0.35, 0.08, −0.42)", "least_direct_gap_eV": 3.09, "least_direct_gap_at": "near k = (0.47, 0, −0.28)", "band_gap_with_spin_orbit_eV": 3.06}, "structure": {"cell": {"a": 4.686, "b": 19.839, "c": 10.661, "beta": 96.66}, "sites": [["C", "4e", 0.0238, 0.0599, 0.1462], ["C", "4e", 0.0324, 0.1125, 0.3863], ["C", "4e", 0.0672, 0.1792, 0.4121], ["C", "4e", 0.1219, 0.1249, 0.0931], ["C", "4e", 0.4381, 0.1204, 0.578], ["H", "4e", 0.0572, 0.6558, 0.4478], ["H", "4e", 0.1151, 0.5314, 0.4239], ["H", "4e", 0.2012, 0.0276, 0.185], ["H", "4e", 0.2653, 0.1535, 0.161], ["S", "4e", 0.2095, 0.5763, 0.2312], ["S", "4e", 0.2526, 0.0596, 0.4862], ["S", "4e", 0.3004, 0.6048, 0.8078], ["S", "4e", 0.3195, 0.2012, 0.5367], ["Br", "4e", 0.1214, 0.7509, 0.1786], ["Br", "4e", 0.3491, 0.1057, 0.9522]], "relaxed_in": "r²SCAN+rVV10", "starting_structure": "a measured one from the Crystallography Open Database"}, "ground_state": {"method": "r²SCAN+rVV10", "program": "dft", "energy_above_hull_meV_per_atom": 208, "band_gap_eV": 2.42, "magnetic_order": "none"}, "notes_on_the_results": {"notes": ["Spin–orbit coupling doesn't change the gap in r²SCAN on this structure, and so is taken not to change HSE06's.", "The remaining notes are on the crystal's structure and ground state.", "Its volume ends 6% smaller than in the measured structure from which it began. The calculation leaves out thermal and zero-point expansion."]}, "run_times": {"this_property": ["HSE06 single point with band energies (60 atoms, 6 k-points, bands at 8 k-points): 39 s on 32 vCPUs (Intel Xeon).", "r²SCAN single point, 2 runs (60 atoms): 12 s (10 k-points) and 38 s (48 k-points) on 16 vCPUs (Intel Xeon).", "r²SCAN single point with band energies, 4 runs (60 atoms, 10 k-points): from 17 s (bands at 10 k-points) to 47 s (bands at 30 k-points) on 16 vCPUs (Intel Xeon), summing to 1.7 min.", "r²SCAN+SOC single point with band energies (60 atoms, 10 k-points, with a search for the band edges over many further k-points): 49 s on 16 vCPUs (Intel Xeon).", "Together these used 75 vCPU-minutes.", "Of these, the runs added for a study of the band edges with spin–orbit coupling (methods run: r²SCAN, r²SCAN+SOC) used 54 vCPU-minutes.", "A calculation may also rest on runs that weren't added for it."]}}